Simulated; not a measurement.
{"material": "amorphous As₂₇Te₂₉S₂₇Se₁₇", "nominal_atomic_percent": {"As": 27.0, "S": 27.0, "Se": 17.0, "Te": 29.0}, "how_its_cells_were_made": "A learned potential (a NEP) cooled 6 melts of about 100 atoms (starting temperature 1200 K) at 0.7 K/ps, under 0.3 GPa, and another, PET-MAD, annealed them. VASP, in r²SCAN+rVV10 without spin, then relaxed each glass's atoms and volume at 0 K. The melts were cooled under a load, which was chosen to bring six trial glasses near their measured densities. So fast a quench leaves more disorder than a real glass has, and the composition may really crystallise or unmix.", "cell": "Number 1 of 6. One cell's values scatter about the glass's.", "atoms_in_the_cell": {"As": 26, "S": 26, "Se": 17, "Te": 28}, "structure": {"method": "A learned potential's quench, last relaxed in r²SCAN+rVV10 by our DFT code.", "cubic_cell_side_angstrom": 14.204, "positions_angstrom": {"As": [[3.65, 7.5, 5.94], [8.51, 12.45, 3.14], [1.27, 8.14, 10.93], [5.39, 12.84, 10.4], [6.37, 9.7, 4.1], [3.81, 13.95, 2.13], [0.92, 0.03, 0.86], [0.65, 3.55, 3.1], [12.27, 5.01, 1.87], [7.87, 1.86, 3.67], [10.97, 7.15, 8.83], [1.53, 7.92, 0.66], [13.34, 13.36, 12.35], [11.94, 6.09, 5.32], [4.68, 1.66, 4.83], [2.56, 4.27, 5.88], [1.58, 2.25, 12.36], [13.86, 11.44, 3.22], [6.09, 2.3, 0.9], [11.91, 4.89, 11.46], [10.92, 13.17, 8.76], [3.18, 13.58, 11.3], [12.09, 8.68, 12.08], [9.93, 10.3, 7.52], [13.73, 9.0, 5.31], [1.06, 0.94, 9.12]], "S": [[12.73, 2.92, 2.7], [1.52, 4.52, 12.12], [7.1, 11.0, 5.79], [14.17, 5.78, 2.82], [11.57, 8.27, 5.84], [1.84, 6.32, 5.26], [1.58, 13.02, 9.77], [11.28, 12.96, 11.99], [6.94, 3.63, 2.56], [0.58, 3.28, 5.35], [11.84, 12.3, 2.51], [0.41, 0.28, 3.1], [5.57, 3.69, 13.42], [14.08, 1.81, 10.92], [9.17, 8.5, 8.74], [5.11, 6.43, 4.54], [14.08, 9.76, 11.69], [13.43, 9.21, 3.05], [5.3, 13.88, 3.86], [10.16, 6.1, 10.7], [6.86, 11.08, 2.36], [3.88, 1.94, 1.5], [3.03, 7.88, 2.21], [9.78, 2.7, 4.56], [2.25, 13.96, 3.88], [6.74, 2.08, 5.65]], "Se": [[6.29, 0.23, 12.04], [13.08, 0.85, 14.17], [8.64, 11.93, 8.85], [12.87, 6.62, 13.04], [9.83, 13.5, 6.46], [11.91, 9.94, 14.15], [0.93, 8.21, 8.53], [8.88, 2.11, 12.52], [3.2, 9.61, 11.05], [6.73, 9.78, 11.75], [10.61, 5.98, 3.31], [13.4, 11.35, 5.65], [11.96, 10.97, 8.68], [3.41, 1.74, 10.83], [13.4, 0.22, 7.73], [10.35, 10.81, 3.27], [8.3, 8.21, 3.73]], "Te": [[4.86, 7.04, 9.43], [4.81, 6.14, 13.45], [10.36, 3.93, 13.49], [3.44, 10.92, 7.28], [6.91, 7.23, 11.38], [2.13, 4.31, 8.5], [5.86, 9.63, 7.49], [8.54, 1.83, 8.79], [9.35, 10.0, 0.1], [2.87, 9.75, 4.79], [10.23, 5.19, 7.16], [12.34, 2.66, 7.6], [3.67, 1.09, 7.2], [0.59, 11.76, 0.09], [3.6, 9.01, 13.61], [5.95, 14.0, 8.11], [2.18, 5.25, 0.16], [6.91, 7.21, 1.71], [6.33, 12.9, 14.08], [14.08, 5.86, 8.49], [5.88, 4.88, 7.99], [7.34, 3.33, 10.77], [7.15, 6.28, 5.89], [9.01, 13.32, 0.62], [8.99, 7.17, 14.13], [10.93, 0.55, 4.54], [11.02, 2.26, 9.96], [9.04, 10.86, 11.57]]}}, "density": {"method": "The volume that VASP's r²SCAN+rVV10 gave after the learned potential's quench.", "known_error": "It was about 4% under the measured density in 32 chalcogenide glasses and films.", "g_per_cm3": 4.46}, "thermal_conductivity": {"method": "Calculated by the harmonic theory of Allen and Feldman, in r²SCAN+rVV10 without spin, by our plane-wave PAW DFT code. That relaxed the cell's atoms again at its volume, to 0.003 eV/Å, and found its force constants by perturbation theory, at 300 eV and Γ. They were interpolated to 4×4×4 wavevectors, with the long-ranged forces of the Born charges. A mode's diffusivity sums its couplings to the others by the heat flux, and we gave that sum's delta function a Gaussian's standard deviation of 0.4 meV, which is four spacings of the lower half of the modes. The modes have Bose–Einstein statistics, and the structure is frozen at every temperature. Anharmonicity, the long free paths of sound waves, any electrons' heat and a film's interfaces are left out.", "known_error": "It usually reads low, and it failed its check on changes. For about 35 chalcogenide glasses and films at room temperature, it gave a median of about 0.75 of the measured value, and 0.6 to 1.15 for eight in ten. Most bulk selenides read about 0.7, as did Ge₂Sb₂Te₅, the best-measured film, while one laboratory's films and two Te-rich glasses mostly read high. It followed the changes among bulk Ge–Ga–Se glasses, but among like tellurides it did worse than assuming none. Other temperatures are unchecked, and many such glasses soften or crystallise below 600 K.", "at_300_k_w_per_m_k": 0.141, "along_x_y_and_z_at_300_k_w_per_m_k": [0.148, 0.131, 0.144], "by_temperature_w_per_m_k": {"100 K": 0.13, "150 K": 0.136, "200 K": 0.139, "250 K": 0.14, "300 K": 0.141, "400 K": 0.142, "500 K": 0.142, "600 K": 0.142}}, "dielectric_response": {"method": "Perturbation theory in r²SCAN+rVV10 by our DFT code, on one shifted k-point, with the ions' part from the harmonic modes at Γ. One soft mode can dominate that part in a cell.", "known_error": "These weren't checked against measurements, and defect levels in a quenched cell's gap can inflate them. In 99 chalcogenide cells the electronic constant was a median 6% above that of a method in VASP, and the static one 9%. In this cell, the program warned that the k-points may be too few for this response.", "electronic_dielectric_constant": 10.3, "static_dielectric_constant": 18.3, "mean_born_charges_e": {"As": 2.1, "S": -1.59, "Se": -1.26, "Te": 0.29}}, "run_times": ["r²SCAN+rVV10 relaxation, perturbation theory with a field and Allen–Feldman sums in our DFT code (97 atoms): 903 s on 16 vCPUs (AMD EPYC)."]}